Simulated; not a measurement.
{"step": "NO* → N* + O*", "face": "tetragonal WSi₂(112)", "about": "Part of a network of reactions for the thermal atomic layer deposition of WSi2 on itself. The slab was cut from the crystal at rev-vdW-DF2's lattice (a = 3.226, c = 7.858 Å), and is 8.4 Å thick, with its lowest 57% of atoms held and Si outermost. In rev-vdW-DF2 it had the lowest surface energy of 19 endings of 9 low-index faces that aren't polar, each in its smallest cell, at chemical potentials midway between those of the film's equilibria with its two neighbouring solids. In rev-vdW-DF2's tests of this slab with Cl, CO and an adatom, a finer k-mesh than the energies' moved an energy of adsorption by up to 0.005 eV (0.3%), a wider cell (where the site was the same) by 0.04 eV (2.4%), and more held layers by 0.09 eV (5.5%), where the percentages are of those energies' mean size. Its outer atoms shift off their symmetric places, in patterns that lie within 0.02 eV a cell of one another. The film is taken to be this form of the crystal, though it may grow in another, or be amorphous.", "method": "Plane-wave PAW DFT in our DFT code. rev-vdW-DF2 made the structures and vibrations, from starts that learned potentials proposed, and r²SCAN+rVV10, optB88-vdW and RPBE are single points on those structures. optB88-vdW is close kin to rev-vdW-DF2, so their agreement shows little, and RPBE has no dispersion, so it binds large fragments too weakly. A star marks what is adsorbed. Each fragment is alone in its cell on a clean face, where a film that grows is crowded and rough. Energies are electronic, with no zero-point energy unless they say so. The slab is W24Si60, with its lowest 48 atoms held, in a cell of 1.24 nm² by 22.5 Å, with a dipole correction. Its k-mesh is 2×2 shifted for structures and 3×3 for energies, which are extrapolated from a Gaussian smearing of 0.2 eV. Each energy had a search for lower electronic states. rev-vdW-DF2's also tested for a magnet, and the other methods have spin only where it found one. Wavenumbers are with the slab held still, so by the reduced mass the stretch of a bond to one of its atoms is too low, by up to about half where that atom is much the lighter. Reactants and products are each at their lowest found, and apart, from runs that aren't among those timed here. Atoms count as bonded within 1.22 times the sum of their covalent radii plus 0.1 Å, and hollows of different stacking aren't told apart.", "search": "The learned potential PET-MAD began 18 scans and 40 guesses with the bonds half made, and refined the lowest, which it also tried at 24 other places. Another learned potential climbed from 32 copies of the lowest tops. DFT tried 3 of the lowest paths, and a lower one may exist. Moves between sites and conformers are taken to be faster than the step. One calculator jumped between all these structures, which is the likely cause of any warning on its trajectory's energy.", "known_errors": ["Against 15 barriers of small molecules on Ru, Rh, Ir and NiAl, derived from measurements (three are those of functionals that match molecular beams, one of them RPBE), the mean absolute error was 0.41 eV (46% of the mean size) in rev-vdW-DF2, 0.50 (55%) in r²SCAN+rVV10, 0.35 (39%) in optB88-vdW and 0.16 (18%) in RPBE. On average rev-vdW-DF2 put the 7 from the gas 0.56 eV (77%) too low, the 5 splittings on the surface 0.29 eV (31%) too low and the 3 recombinations 0.28 eV (22%) too high. In rev-vdW-DF2, 29 differences between them of over 0.2 eV (0.87 on average) were 58% off, and 86% had the right sign. So rev-vdW-DF2 missed our pass mark (0.2 eV and 25%, with differences under 50% off and 85% right in sign). RPBE met it. Trends between faces are barely tested. No measured case had a halogen, a precursor or a large ligand, or was on Mo or a silicide.", "A random 162 steps were searched again on PET-MAD alone, about three times as hard and from another seed. In rev-vdW-DF2 its top was over 0.1 eV lower (about 14% of a typical barrier) in 24, and that much higher in 11. Only 10 of the lower ones were converged saddles that lead to the products, and those were at most 0.5 eV lower.", "As a test of the program alone, VASP made r²SCAN+rVV10 single points on the same structures for 1099 steps of smaller fragments without spin. Its barriers differed from our DFT code's by a mean 0.004 eV (0.6% of their mean size), and by at most 0.03."], "outcome": "The top is a saddle that was converged on DFT's forces, with a negative curvature along its mode. DFT relaxations from its two sides gave the structures before and after it. Those could stop at 0.05 eV/Å, so either may be a shelf and no true minimum.", "top_above_the_reactants_eV": {"rev-vdW-DF2": 0.19, "r²SCAN+rVV10": 0.24, "optB88-vdW": 0.15, "RPBE": 0.18, "range": "0.09 eV, 47% of their mean size (0.09 eV without RPBE)"}, "reaction_energy_eV": {"rev-vdW-DF2": -2.63, "r²SCAN+rVV10": -2.85, "optB88-vdW": -2.69, "RPBE": -2.52, "range": "0.33 eV, 12% of their mean size (0.22 eV without RPBE)", "signs": "agree"}, "rates": {"about": "By transition-state theory, at kT/h over the highest in free energy of the top and the two sides, with no tunnelling, diffusion or count of equivalent paths. Where two fragments meet, a constant is per site, and is to be multiplied by both coverages. The adsorbate's atoms vibrate harmonically on a rigid slab, with imaginary modes and those under 50 cm⁻¹ raised to that, which understates the entropy of what is loosely bound.", "°C": [200, 300, 400], "forward": {"rev-vdW-DF2_zero_point_change_to_the_top_eV": -0.04, "rev-vdW-DF2_prefactor_over_the_top_at_300_°C_per_s": "1.1e+13", "log10_rate_constant_per_s": {"rev-vdW-DF2": [11.3, 11.7, 11.9], "r²SCAN+rVV10": [10.9, 11.3, 11.6], "optB88-vdW": [11.8, 12.1, 12.3], "RPBE": [11.5, 11.8, 12.0], "range": [0.9, 0.8, 0.7], "range_without_RPBE": [0.9, 0.8, 0.7]}}, "backward": {"rev-vdW-DF2_zero_point_change_to_the_top_eV": -0.04, "rev-vdW-DF2_prefactor_over_the_top_at_300_°C_per_s": "1.2e+13", "log10_rate_constant_per_s": {"rev-vdW-DF2": [-16.6, -11.4, -7.7], "r²SCAN+rVV10": [-19.4, -13.7, -9.7], "optB88-vdW": [-16.8, -11.5, -7.8], "RPBE": [-15.3, -10.3, -6.8], "range": [4.1, 3.4, 2.9], "range_without_RPBE": [2.8, 2.3, 2.0]}}}, "in_rev-vdW-DF2": {"apart": {"NO*": "N to 2 Si; O to 1 Si", "N*": "N to 2 Si and 1 W", "O*": "O to 2 Si"}, "along_the_path": {"before": {"eV_against_the_top_on_the_structures_mesh": -0.19, "parting_N1–O2_Å": 1.46, "bonded": "N to 2 Si; O to 1 Si"}, "top": {"eV_against_the_top_on_the_structures_mesh": 0.0, "parting_N1–O2_Å": 1.8, "bonded": "N to 2 Si; O to 1 Si"}, "after": {"eV_against_the_top_on_the_structures_mesh": -2.07, "parting_N1–O2_Å": 4.08, "bonded": "N to 2 Si and 1 W; O to 1 Si"}}, "at_the_top": {"bonds_to_the_slab_Å": {"N1–Si(s)": [1.73, 1.78], "O2–Si(s)": [1.65]}, "bader_charge_e": -2.57, "bader_charges_e": {"N1": -1.48, "O2": -1.09}, "work_function_eV": {"clean": 4.63, "with_it": 4.95}, "largest_move_of_a_slab_atom_Å": 0.47, "wavenumbers_cm-1": "387i 182 247 477 641 718", "structure_Å": "N1 0.00 0.00 0.87; O2 1.68 -0.39 1.37; Si(s) -0.33 -1.08 -0.44; Si(s) -0.50 1.51 0.06; Si(s) 2.33 -1.26 0.13"}}, "doubts": ["Some of these results are doubtful; see the notes after them."], "notes_on_the_results": {"doubts": ["NO* moves distant atoms of the slab by up to 0.43 Å, so its energy may include a change of the face itself.", "O* moves distant atoms of the slab by up to 0.49 Å, so its energy may include a change of the face itself.", "The top moves distant atoms of the slab by up to 0.43 Å, so its energy may include a change of the face itself."]}, "run_times": ["a search for a fragment's poses with the learned potential PET-MAD (86 atoms): 187 s on 16 vCPUs (AMD EPYC).", "a search for a step's saddles with the learned potential PET-MAD (86 atoms): 775 s on 16 vCPUs (AMD EPYC).", "rev-vdW-DF2 search for a saddle and its ends in our DFT code, with the learned potential PET-MAD choosing the steps, 2 runs (86 atoms): 311 to 1,286 s each on 16 vCPUs (AMD EPYC).", "rev-vdW-DF2 relaxation of a slab in our DFT code (84 atoms): 26 s on 16 vCPUs (AMD EPYC).", "rev-vdW-DF2 single point on a slab in our DFT code, with a search for lower electronic states, 3 runs (84 to 86 atoms): 18 to 300 s each on 16 vCPUs (AMD EPYC).", "r²SCAN+rVV10 single point on a slab in our DFT code, with a search for lower electronic states, 2 runs (84 to 86 atoms): 68 to 132 s each on 16 vCPUs (AMD EPYC, Intel Xeon).", "optB88-vdW single point on a slab in our DFT code, with a search for lower electronic states, 2 runs (84 to 86 atoms): 23 to 55 s each on 16 vCPUs (AMD EPYC).", "RPBE single point on a slab in our DFT code, with a search for lower electronic states, 2 runs (84 to 86 atoms): 18 to 54 s each on 16 vCPUs (AMD EPYC).", "searches for saddles and their ends with a learned potential, and not DFT (86 atoms): 20 s on one shared H100.", "rev-vdW-DF2 force constants of an adsorbate by finite differences in our DFT code (86 atoms): 171 s on 16 vCPUs (AMD EPYC)."]}